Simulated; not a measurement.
{"molecule": "CH2FCN", "what": "The cross section and rate for the ionisation of fluoroacetonitrile by electrons, with its polarisability, in the gas", "formula": "C2H2FN", "smiles": "FCC#N", "about": "Each species is calculated as one molecule in vacuum, in its lowest form found. Molecules are chosen to fill series, and some have never been made.", "series": ["The ions of the nitriles XCN, in the gas"], "method": {"structure": "The lowest form found of the neutral, a singlet, from starts that the learned potential OrbMol-v2 proposed. It was relaxed in ωB97X-D3(BJ), in PySCF.", "cross_section": "The binary-encounter-Bethe (BEB) model of Kim and Rudd (Phys. Rev. A 50, 3954), a formula with no fitted constant, on the binding and kinetic energies of Hartree–Fock orbitals from PySCF 2.15.1. Those are in def2-TZVP. The level with the largest share (97%) of the orbital that ωB97X-D3(BJ)'s ion lacks is moved to ωB97M-V's vertical ionisation energy, as is any that lies above that, and the others keep Hartree–Fock's energies, which are often too deep. The rates depend strongly on those levels, so they're rougher than the peak. It's the total over all the ions that a collision gives, but leaves out excitation followed by autoionisation. Orbitals of like energies are listed together.", "on_G₀W₀'s_levels": "The same sum, on ωB97X-D3(BJ)'s orbitals in that basis, with their binding energies from PySCF's G₀W₀ (density-fitted, by analytic continuation), and with no level moved. Each estimates a band of the photoelectron spectrum, without spin–orbit coupling, though beyond about 20 eV a real band often breaks up into satellites. Levels that DFT puts deeper than 40 eV only keep DFT's energies, and are marked so. A level's make-up is Löwdin's, in the free atoms' orbitals.", "dipole_and_polarisability": "ωB97M-V without its VV10 term, in PySCF, with all electrons in x2c-TZVPPall and diffuse functions. The polarisability is the electronic part alone, from the dipole in small static fields."}, "checks_against_measurements": ["On 13 measured peak cross sections of main-group molecules (etchants, CO2 and halides of Si, Ga, Ge and Sn), BEB on Hartree–Fock's levels is off by a mean of 1.54 Å² (20.6%), and it misses the limits that were set beforehand (20% in values, 50% in their differences, and 85% of those with the right sign). Its mean signed error is -9.8%, and its largest is 3.71 Å². Its differences between related molecules are 38% off, and 10 of the 11 that are clearly not zero have the right sign. On those 13, BEB on G₀W₀'s levels is off by 22.7%, and misses the limits too. On 7 more (alcohols, oxides of nitrogen and C2H2), which are too few to judge, the two are off by 12.5% and 20.6%, or 16.1% and 19.5% with a rough value for SiMe4.", "The rates, and the cross sections away from the peak, aren't checked.", "On 240 measured photoelectron bands up to 20 eV, of 50 small closed-shell molecules with no metal (matched in order), G₀W₀ is off by a mean of 0.24 eV (1.6%) and at most 1.0 eV, which passes the limit of 3% that was set beforehand. On 58 measured first bands of closed shells, many with heavy atoms, G₀W₀ is off by a mean of 0.15 eV (1.3%) and at most 0.5 eV, which passes the limit of 3% that was set beforehand. Radicals' aren't checked.", "On 16 measured polarisabilities (of hydrides, halides, three metallocenes and OsO4), ωB97M-V is off by a mean of 0.31 Å³ (3.6%), which passes the limit of 6% that was set beforehand, as do its trends. Its mean signed error is -2.2%, and its largest is 0.93 Å³. Its differences between related molecules are 11% off, and 23 of the 23 that are clearly not zero have the right sign."], "doubts": ["Some of these results are doubtful; see the notes after them."], "vertical_ionisation_energy_eV": {"ωB97M-V": 12.71, "PBE0-D3(BJ)": 12.55, "r²SCAN-D4": 12.31, "B2GP-PLYP-D3(BJ)": 13.03, "CCSD(T)": 13.08}, "Hartree–Fock_orbitals_[binding_eV,kinetic_eV,electrons]": [[13.2, 38.9, 2, "moved to the ionisation energy"], [13.5, 38.6, 2], [15.6, 55.9, 2], [16.3, 57.8, 2], [17.2, 70.6, 2], [20.1, 66.9, 2], [20.5, 55.9, 2], [21.3, 55.3, 2], [28.4, 49.2, 2], [33.9, 60.9, 2], [44.5, 99.9, 2], [308.5, 435.9, 4], [424.4, 602.1, 2], [716.3, 1013.4, 2]], "BEB_cross_section_Å²": {"15 eV": 0.239, "20 eV": 1.14, "30 eV": 3.05, "50 eV": 5.05, "70 eV": 5.77, "100 eV": 5.97, "200 eV": 5.15, "500 eV": 3.23, "1000 eV": 2.01}, "its_peak": {"eV": 96, "Å²": 5.97}, "BEB_rate_coefficient_for_Maxwellian_electrons_m³_per_s": {"kT = 2 eV": {"value": 3.4e-17, "with_the_methods'_highest_and_lowest_ionisation_energies": [3e-17, 3.9e-17]}, "kT = 3 eV": {"value": 4.4e-16, "with_the_methods'_highest_and_lowest_ionisation_energies": [4.1e-16, 4.8e-16]}, "kT = 5 eV": {"value": 4.2e-15, "with_the_methods'_highest_and_lowest_ionisation_energies": [4e-15, 4.4e-15]}, "kT = 10 eV": {"value": 2.9e-14, "with_the_methods'_highest_and_lowest_ionisation_energies": [2.9e-14, 3e-14]}}, "on_G₀W₀'s_levels": {"G₀W₀_levels_[binding_eV,kinetic_eV,electrons,make-up]": [[13.1, 43.7, 2, "44% N 2p, 35% C 2p"], [13.4, 42.4, 2, "50% N 2p, 41% C 2p"], [13.9, 58.4, 2, "53% N 2p, 20% N 2s"], [14.9, 68.2, 2, "61% F 2p"], [15.3, 76.5, 2, "62% F 2p"], [18.7, 43.3, 2, "48% C 2p, 30% F 2p"], [18.7, 64.9, 2, "57% F 2p, 25% C 2p"], [19.5, 52.1, 2, "49% C 2p, 28% F 2p"], [25.4, 51.2, 2, "38% C 2s, 26% C 2p"], [29.0, 62.0, 2, "42% N 2s, 30% C 2s"], [38.6, 99.1, 2, "78% F 2s"], [282.3, 435.3, 4, "99% C 1s", "DFT's"], [392.8, 601.4, 2, "99% N 1s", "DFT's"], [674.5, 1012.8, 2, "100% F 1s", "DFT's"]], "BEB_cross_section_Å²": {"15 eV": 0.25, "20 eV": 1.37, "30 eV": 3.5, "50 eV": 5.67, "70 eV": 6.42, "100 eV": 6.6, "200 eV": 5.66, "500 eV": 3.53, "1000 eV": 2.2}, "its_peak": {"eV": 94, "Å²": 6.61}, "BEB_rate_coefficient_for_Maxwellian_electrons_m³_per_s": {"kT = 2 eV": 3.8e-17, "kT = 3 eV": 5.1e-16, "kT = 5 eV": 4.9e-15, "kT = 10 eV": 3.3e-14}, "agreement": "Its first level, at 13.06 eV, is 3% above ωB97M-V's vertical ionisation energy. Its peak is 11% above that on Hartree–Fock's levels, and its rate at kT = 3 eV is 15% above theirs."}, "in_ωB97M-V": {"dipole_moment_D": 3.29, "mean_polarisability_Å³": 4.52}, "atoms_in_ωB97X-D3(BJ)_Å": "F 0.000 0.000 0.000; C 0.565 -1.227 0.264; C 2.033 -1.131 0.234; N 3.180 -1.085 0.216; H 0.233 -1.943 -0.492; H 0.244 -1.560 1.254", "notes_on_the_results": {"doubts": ["ωB97M-V is 0.37 eV from CCSD(T) for the vertical ionisation energy, so the main value is unsure."]}, "run_times": ["ωB97X-D3(BJ) relaxations of a neutral species, with its vibrations, and its single points in four functionals and with spin–orbit coupling, and its ions at that structure, its Hartree–Fock orbitals and its dipole in small fields, in PySCF (6 atoms): 178 s on 4 vCPUs (Intel Xeon).", "ωB97X-D3(BJ) single points of a neutral and its cation, with the neutral's Hartree–Fock orbitals and G0W0 levels, in PySCF (6 atoms): 15 s on 4 vCPUs (AMD EPYC)."]}